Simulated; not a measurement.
{"formula": "Sr2MnFeO6", "space_group": "Fm-3m", "property": "magnetocrystalline anisotropy and orbital moments", "method": {"name": "r²SCAN with spin–orbit coupling, by second variation with a local stand-in for r²SCAN's exchange–correlation kernel in the spins' response", "program": "dft", "known_error": "On 20 ferromagnetic metals in our tests, given their measured structures and orders, it had the measured easy direction for 15 and the anisotropy constant within a factor of two for 10, but another order can reverse its sign."}, "notes": ["These values belong to the calculated collinear order, which may well not be the real one, and another order would have others.", "The finest k-mesh has 343 points, with 73 empty bands and a smearing of 0.1 eV.", "By its cubic symmetry the crystal has no anisotropy of second order.", "The remaining notes are on the crystal's structure and ground state.", "r²SCAN+U can choose the wrong magnetic order, or give one to a crystal that really has none."], "caution": "The crystal's structure or ground state is in some doubt; see the notes after the results.", "structure": {"cell": {"a": 7.695}, "sites": [["Sr", "8c", 0.25, 0.25, 0.25], ["Mn", "4a", 0, 0, 0], ["Fe", "4b", 0.5, 0.5, 0.5], ["O", "24e", 0.2482, 0, 0]], "relaxed_in": "r²SCAN+U (U = 1.7 eV on Mn and 2.5 eV on Fe)", "starting_structure": "a calculated one from the Alexandria database"}, "values": {"anisotropy_constant_MJ_per_m3": null}, "ground_state": {"method": "r²SCAN+U", "program": "dft", "energy_above_hull_meV_per_atom": 26, "magnetic_order": "ferromagnetic"}, "notes_on_the_results": {"notes": ["None of the figures below is given as a value, since it is an oxide or a halide that comes out as a metal, which is often false and then spoils the anisotropy.", "Spin–orbit coupling is added to the collinear state by second variation. In r²SCAN the spin moments within atomic spheres are Mn 2.72, Fe 3.23, O 0.07 μB. This calculation leaves out the U, so its moments and gap differ from the ground state's. The net spin moment gives μ₀M = 0.73 T.", "Orbital moments within atomic spheres, in second variation, with the spins along a, and positive where parallel to the atom's spin: Mn −0.017; Fe 0.007 μB.", "The remaining notes are on the crystal's structure and ground state.", "The crystal comes out as a metal with its U, which suits insulators: a U favours moments, and an order of charges or orbitals that would open a gap can be missed."]}, "run_times": {"this_property": ["r²SCAN single point with force-theorem magnetic anisotropy (10 atoms, 7×7×7 k-mesh, spin-polarised): 27 s on 4 vCPUs (AMD EPYC)."]}}